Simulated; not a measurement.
{"formula": "CaRh6Sb3As", "space_group": "P-6m2", "property": "relaxed structure and formation energy", "method": {"name": "r²SCAN", "program": "dft", "known_error": "On compounds other than oxides and halides in our tests, it missed measured formation enthalpies by 0.06 eV per atom and volumes by 1.6% on average. Its competing phases and elements may have used any of our builds. Put on one zero, their energies agreed within 0.13 meV per atom in nine of ten, but about one magnetic run in fifty ended in another state."}, "notes": ["A learned potential took the relaxation's first steps, and DFT finished it. No distortion of lower symmetry was looked for, except any that an order of spins or orbitals brings, so the crystal may be unstable against one.", "The values with spin–orbit coupling rest on a further run, with no atom moved. All the others leave it out.", "The hull is built from a list of measured and predicted phases of these elements, in the same method. Most of those were relaxed by a learned potential and then loosely by DFT, which in a few left the potential's cell as it was.", "In our tests the cohesive energies of 22 transition metals missed by 0.4 eV per atom on average, and a compound carries its elements' errors in proportion.", "The states at the Fermi level are averaged over about 0.1 eV.", "A label such as Rh1 counts that element's sites, in the structure's order.", "Our list of phases has no other structure of this formula, so none was compared."], "structure": {"cell": {"a": 7.503, "c": 3.925}, "sites": [["Ca", "1a", 0, 0, 0], ["Rh", "3j", 0.529, 0.471, 0], ["Rh", "3k", 0.207, 0.793, 0.5], ["Sb", "3k", 0.8114, 0.1886, 0.5], ["As", "1c", "1/3", "2/3", 0]], "relaxed_in": "r²SCAN", "before_relaxation": {"source": "a calculated one from the Open Quantum Materials Database", "space_group": "P-6m2", "cell": {"a": 7.558, "c": 3.949}, "sites": [["Ca", "1a", 0, 0, 0], ["Rh", "3j", 0.5295, 0.4705, 0], ["Rh", "3k", 0.2066, 0.7934, 0.5], ["Sb", "3k", 0.8114, 0.1886, 0.5], ["As", "1c", "1/3", "2/3", 0]]}}, "values": {"formation_energy_eV_per_atom": -0.621, "energy_above_hull_meV_per_atom": 23, "cohesive_energy_eV_per_atom": 4.73, "band_gap_eV": 0.0, "states_at_fermi_level_per_eV_per_atom": 0.54, "unenhanced_sommerfeld_coefficient_mJ_per_K2_per_mol_of_atoms": 1.27, "density_g_per_cm3": 9.53, "volume_Å3_per_atom": 17.39, "magnetic_order": "none", "formation_energy_with_spin_orbit_eV_per_atom": -0.615, "band_gap_with_spin_orbit_eV": 0.0, "states_at_fermi_level_with_spin_orbit_per_eV_per_atom": 0.54, "dimensions_of_bonding": 3, "is_polar": false, "nearest_neighbours_Å": {"Rh–As": 2.54, "Rh–Sb": 2.58, "Ca–Sb": 3.14}, "neighbours": {"Ca": "6 Sb at 3.14 Å and 6 Rh at 3.33 Å", "Rh1": "1 As at 2.54 Å, 4 Sb at 2.69 Å and 6 Rh (4 at 2.97 and 2 at 3.10 Å)", "Rh2": "2 As at 2.56 Å, 2 Sb at 2.58 Å, 6 Rh (2 at 2.84 and 4 at 2.97 Å) and 2 Ca at 3.33 Å", "Sb": "6 Rh (2 at 2.58 and 4 at 2.69 Å) and 2 Ca at 3.14 Å", "As": "9 Rh (3 at 2.54 and 6 at 2.56 Å) [AsRh₉ tricapped trigonal prism]"}, "shortest_distances_of_other_pairs_Å": {"Sb–Sb": 3.26, "Ca–Ca": 3.93}, "lowest_mixture_of_other_formulas": [{"formula": "CaRh6Sb4", "space_group": "P-6m2", "share_of_atoms": 0.667, "formation_energy_eV_per_atom": -0.613, "structure_is_by_analogy": true}, {"formula": "Ca5Rh19As12", "space_group": "P-62m", "share_of_atoms": 0.218, "formation_energy_eV_per_atom": -0.804, "structure_is_by_analogy": true}, {"formula": "RhSb", "space_group": "Pnma", "share_of_atoms": 0.061, "formation_energy_eV_per_atom": -0.524, "structure_is_from": "the Materials Project"}, {"formula": "Rh2As", "space_group": "Fm-3m", "share_of_atoms": 0.054, "formation_energy_eV_per_atom": -0.525, "structure_is_from": "the Materials Project"}], "energy_above_that_mixture_meV_per_atom": 23}, "notes_on_the_results": {"notes": ["The formation energy is relative to fcc Ca, fcc Rh, rhombohedral Sb and black As (not its usual form).", "No lower state came from starting with parallel or opposed spins."]}, "run_times": {"relaxation_and_ground_state": ["The learned potential PET-MAD, first guess at the structure, which DFT may not use (11 atoms): 11 s on 4 vCPUs (Intel Xeon).", "r²SCAN single point, 11 runs (11 atoms): from 11 s (225 k-points, light settings) to 34 s (225 k-points, spin-polarised, light settings) on 4 vCPUs (AMD EPYC), summing to 4.0 min.", "r²SCAN single point, 3 runs (spin-polarised, light settings): from 14 s (22 atoms, 5×5×5 k-mesh) to 28 s (22 atoms, 162 k-points) on 16 vCPUs (AMD EPYC), summing to 56 s.", "r²SCAN relaxation (11 atoms, 250 k-points, 5 steps): 11 s on 16 vCPUs (AMD EPYC).", "r²SCAN single point with band energies (11 atoms, 270 k-points, bands at 128 k-points): 17 s on 16 vCPUs (AMD EPYC).", "r²SCAN single point with density of states (11 atoms, 128 k-points, 1,024-point k-mesh for the density of states): 32 s on 4 vCPUs (AMD EPYC).", "r²SCAN+SOC single point with density of states (11 atoms, 128 k-points, 1,024-point k-mesh for the density of states): 35 s on 16 vCPUs (AMD EPYC).", "Together these used 51 vCPU-minutes."]}}